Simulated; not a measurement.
{"formula": "Ag3RuI2Cl6", "space_group": "C2/m", "property": "Mössbauer parameters", "of": {"nucleus": "99Ru"}, "method": {"name": "r²SCAN+rVV10", "program": "dft", "known_error": "In our tests its isomer shifts missed 11 measured ones by 0.06 mm/s on average, of a range of 1.9."}, "notes": ["The parameters are for atoms at rest. Velocities are for the γ ray of 89.4 keV. The coupling is eQVzz, for the excited level's tabulated quadrupole moment Q of +231 mb (Stone, IAEA, INDC(NDS)-0833, 2021).", "The hyperfine field rests on the calculated magnetic order, leaves out its orbital and dipolar parts, which can be as large, and isn't given as a value. In our tests on two oxides, with parallel spins, it was 0.9 and 2.9 times the measured one.", "The isomer shift is against Ru metal, from the density at the nucleus by a straight line that is fitted to the measured shifts of 11 sites. Four of those are complex ions, which we calculated in salts of our own choice. We haven't compared this nucleus's calculated couplings with measured ones.", "Spin–orbit coupling is left out, which can move the gradients at and beside I. In our tests it moved some heavy elements' by next to nothing, and Bi's in Bi₂Se₃ by over half.", "The gradients are those of the magnetic state, whose order, uneven filling of the orbitals or slight distortion can give a site a gradient or an asymmetry that the structure's symmetry forbids.", "The gradient at Ru depends on how its open d shell is filled, which spin–orbit coupling, left out here, can change. In our tests on four salts of Fe with nearly degenerate d orbitals, the splittings were mostly 1.6 to 3 times too large.", "The remaining notes are on the crystal's structure and ground state.", "A non-collinear magnetic order, of which none was calculated, may be lower.", "Without a U, r²SCAN+rVV10 can turn an insulating oxide or halide with moments into a metal.", "The magnetic orders were compared without spin–orbit coupling, which is strong on Ru, and can change which is lowest.", "r²SCAN+rVV10 can give a metal moments that are too large, or that the real one lacks, and can choose the wrong order."], "values": {"sites": {"Ru": {"isomer_shift_mm_per_s": -0.41, "quadrupole_coupling_mm_per_s": -0.73, "Vzz_1e21_V_per_m2": -9.41, "asymmetry": 0.07, "Vzz_axis": "at 13° to its shortest bond (to Cl)", "contact_hyperfine_field_T": null}}}, "structure": {"cell": {"a": 14.092, "b": 7.302, "c": 5.834, "beta": 91.24}, "sites": [["Ag", "2a", 0, 0, 0], ["Ag", "4f", 0.25, 0.25, 0.5], ["Ru", "2d", 0, 0.5, 0.5], ["I", "4i", 0.1869, 0, 0.1768], ["Cl", "4i", 0.3678, 0, 0.7332], ["Cl", "8j", 0.0731, 0.273, 0.7215]], "relaxed_in": "r²SCAN+rVV10", "starting_structure": "a calculated one from the Alexandria database"}, "ground_state": {"method": "r²SCAN+rVV10", "program": "dft", "energy_above_hull_meV_per_atom": 11, "magnetic_order": "antiferromagnetic"}, "notes_on_the_results": {"notes": ["At Ru the calculation gives a contact hyperfine field of size 27.4 T.", "By Löwdin's projections, Ru's d orbitals hold 6.62 electrons, and dxy + dx²−y² − (dxz + dyz)/2 − dz² is −0.28, with z along the axis of Vzz. These counts move charge from anions to cations, so they compare only between sites with like neighbours, and to about 0.03 electron. A positive imbalance makes Vzz more positive, but uneven p orbitals, which aren't counted, often outweigh it."]}, "run_times": {"this_property": ["r²SCAN+rVV10 single point with electric field gradients, 2 runs (24 atoms, spin-polarised): 1.9 min (180 k-points) and 2.8 min (360 k-points) on 16 vCPUs (Intel Xeon).", "r²SCAN+rVV10 single point (24 atoms, 180 k-points, spin-polarised): 2.4 min on 16 vCPUs (Intel Xeon).", "Together these used 1.9 vCPU-hours."]}}